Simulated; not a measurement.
{"formula": "K3LaBi2S6", "space_group": "C2/m", "property": "effective masses", "method": {"name": "r²SCAN+rVV10 without spin–orbit coupling or phonons, as the bare bands' conductivity masses, averaged over each edge's carriers at 300 K", "program": "The DFT code and BoltzTraP2 26.3.1", "known_error": "Without spin–orbit coupling, masses in compounds of Tl, Pb, Bi, Po or At can be far off, and in our tests on two lead chalcogenides were about four times the measured ones or more."}, "notes": ["A carrier's mass is the harmonic mean over directions.", "The distance to the next band is the least at one k-point, among the states within 0.1 eV of the edge.", "Spin–orbit coupling on its heavy atoms can change the masses markedly.", "Values are capped at 50 mₑ. A heavier mass is only rough, and the interpolation's noise can make it far too light.", "Coordinates of k are in the reciprocal axes of the conventional cell.", "The remaining notes are on the crystal's structure and ground state.", "Without spin–orbit coupling, the gap in r²SCAN+rVV10 of a compound of Pb, Bi or Po can be far wider than the real one, as it is in PbTe and Bi₂Te₃.", "With spin–orbit coupling a gap in r²SCAN+rVV10 is usually too narrow, so it needn't be nearer the real one than the gap without."], "structure": {"cell": {"a": 7.21, "b": 12.488, "c": 7.691, "beta": 108.22}, "sites": [["K", "2a", 0, 0, 0], ["K", "4g", 0, 0.3327, 0], ["La", "2d", 0, 0.5, 0.5], ["Bi", "4h", 0, 0.1667, 0.5], ["S", "4i", 0.2328, 0, 0.7137], ["S", "8j", 0.2403, 0.3307, 0.7132]], "relaxed_in": "r²SCAN+rVV10", "starting_structure": "a calculated one from the Alexandria database"}, "values": {"electron_mass_mₑ": 0.87, "electron_masses_by_direction_mₑ": {"along a": 0.58, "along b": 0.6, "normal to the ab plane": 14}, "electron_density_of_states_mass_mₑ": 1.4, "effective_density_of_conduction_states_at_300_K_per_cm3": 4e+19, "conduction_bottom_at": "zone-boundary point k = (0, 0, 0.5)", "distance_to_the_next_conduction_band_eV": 0.74, "hole_mass_mₑ": 1.7, "hole_masses_by_direction_mₑ": {"along b": 1.1, "along a": 1.1, "normal to the ab plane": "over 50"}, "hole_density_of_states_mass_mₑ": 6.7, "effective_density_of_valence_states_at_300_K_per_cm3": 4.4e+20, "valence_top_at": "Γ", "distance_to_the_next_valence_band_eV": 0.11}, "ground_state": {"method": "r²SCAN+rVV10", "program": "dft", "energy_above_hull_meV_per_atom": 0, "magnetic_order": "none"}, "notes_on_the_results": {"notes": ["The valence band comes within 0.02 eV of its top at the zone-boundary point k = (0, 0, 0.5) too.", "Holes, whose edge lies at Γ: 1.15 mₑ along b, 1.15 along a and 180 normal to the ab plane, with a harmonic mean of 1.73. Their band comes within 0.02 eV of that edge at the zone-boundary point k = (0, 0, 0.5), where the gap counts as direct. Their density-of-states mass, with all bands and valleys, is 6.74 mₑ. At the edge's own wavevector, the next band lies 0.58 eV lower. Among the states within 0.1 eV of the edge, that vertical distance falls to about 0.11 eV."]}, "run_times": {"this_property": ["r²SCAN+rVV10 single point with band energies, 5 runs (12 atoms, 30 k-points): from 7 s (bands at 55 k-points) to 15 s (bands at 320 k-points) on 16 vCPUs (AMD EPYC), summing to 58 s.", "BoltzTraP2, band interpolation and Boltzmann transport (12 atoms, 4 bands, 568 irreducible k-points): 6 s on 4 vCPUs (AMD EPYC).", "Together these used 16 vCPU-minutes."]}}